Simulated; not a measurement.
{"series": "Core levels after adsorption of the compounds MI4 on bare RuAl(110)", "what_changes": "the central atom M", "about": "These values are gathered from the members' own records, and the series may have further members that aren't given here. A pair of members is compared in the methods that have both. The methods disagree on it if two put it in opposite orders, each by more than any stated margin, and it's otherwise too close to tell if one is within that margin. Signs are counted likewise. A percentage is null where the mean size is within the margin. Agreement between methods doesn't show that they're right.", "quantities": [{"quantity": "shift of the named atom's line from the free molecule's, in eV", "methods_and_checks": ["Plane-wave PAW DFT in VASP 6.6.1, as the difference of total energies with and without a core hole, corrected on a surface for the hole's periodic images. Each functional takes the same structure, which r²SCAN+rVV10 in our DFT code relaxed, mostly from a learned potential's proposal. Each element's binding energies are tied to one measured line, so the functionals' agreement on their size shows little, and it's their changes between members that test them. The runs have a frozen core, and on our test molecules r²SCAN's 2p shifts of Al, Si, P and S were on average 6 to 7% larger than all-electron PySCF's, by up to 0.6 eV, and some metals' were off by as large a share or more. A small shift whose initial- and final-state parts nearly cancel can be off by a larger one. A member with unlike atoms of an element gives the sort that its note names. Unless the quantity names an element, that atom can be of another element from one member to the next, as the one that binds comes first. Outside metals each face has its own zero, its vacuum level, so a change of binding energy between faces includes that of their potentials, and spectra wouldn't show it as it stands. Members can differ in their site and coverage, and their own records have the known errors."], "members": [{"member": "SiI4", "note": "2p3/2 of Si in SiI4, bonded to 4 I, and to Al of the surface; counted from free SiI4's Si bonded to 4 I; its sort is unchecked against measurements", "r²SCAN": -3.65, "RPBE": -3.53, "PBEsol": -3.41}, {"member": "TiI4", "note": "The runs have no spin, and for such a Ti cases with and without spin compare poorly.", "RPBE": -3.85, "PBEsol": -3.68}, {"member": "HfI4", "note": "4f7/2 of Hf in HfI4, bonded to 4 I, and to 2 Ru and 2 Al of the surface; counted from free HfI4's Hf bonded to 4 I; its own record has a doubt; its sort is unchecked against measurements", "r²SCAN": -3.15, "RPBE": -3.02, "PBEsol": -2.88}]}, {"quantity": "I 3d5/2 binding energy from the Fermi level, in eV", "methods_and_checks": ["Plane-wave PAW DFT in VASP 6.6.1, as the difference of total energies with and without a core hole, corrected on a surface for the hole's periodic images. Each functional takes the same structure, which r²SCAN+rVV10 in our DFT code relaxed, mostly from a learned potential's proposal. Each element's binding energies are tied to one measured line, so the functionals' agreement on their size shows little, and it's their changes between members that test them. The runs have a frozen core, and on our test molecules r²SCAN's 2p shifts of Al, Si, P and S were on average 6 to 7% larger than all-electron PySCF's, by up to 0.6 eV, and some metals' were off by as large a share or more. A small shift whose initial- and final-state parts nearly cancel can be off by a larger one. A member with unlike atoms of an element gives the sort that its note names. Unless the quantity names an element, that atom can be of another element from one member to the next, as the one that binds comes first. Outside metals each face has its own zero, its vacuum level, so a change of binding energy between faces includes that of their potentials, and spectra wouldn't show it as it stands. Members can differ in their site and coverage, and their own records have the known errors."], "members": [{"member": "SiI4", "note": "3d5/2 of I in SiI4, bonded to Si, and to 2 Ru and Al of the surface; its sort is unchecked against measurements", "r²SCAN": 619.85, "RPBE": 619.9, "PBEsol": 619.91}, {"member": "TiI4", "note": "", "r²SCAN": 619.94, "RPBE": 620.0, "PBEsol": 620.02}, {"member": "HfI4", "note": "3d5/2 of I in HfI4, bonded to Hf, and to Al and 2 Ru of the surface; its own record has a doubt; its sort is unchecked against measurements", "r²SCAN": 619.87, "RPBE": 619.93, "PBEsol": 619.94}], "agreement": {"margin": 0.1, "all methods": {"on_each_member's_sign": {"agree": 3, "disagree": 0}, "on_each_pair's_order": {"agree": 0, "disagree": 0, "too_close_to_tell": 3}}, "RPBE against r²SCAN": {"on_each_member's_sign": {"agree": 3, "disagree": 0}, "on_each_pair's_order": {"agree": 0, "disagree": 0, "too_close_to_tell": 3}, "mean_difference": 0.0567, "mean_absolute_difference_as_percent_of_the_mean_size": 0.0, "mean_absolute_difference_in_changes_between_members_as_percent_of_their_mean_size": null}, "PBEsol against r²SCAN": {"on_each_member's_sign": {"agree": 3, "disagree": 0}, "on_each_pair's_order": {"agree": 0, "disagree": 0, "too_close_to_tell": 3}, "mean_difference": 0.07, "mean_absolute_difference_as_percent_of_the_mean_size": 0.0, "mean_absolute_difference_in_changes_between_members_as_percent_of_their_mean_size": null}}}, {"quantity": "shift from the substrate's own line, of a surface atom that the species has changed, in eV", "methods_and_checks": ["Plane-wave PAW DFT in VASP 6.6.1, as the difference of total energies with and without a core hole, corrected on a surface for the hole's periodic images. Each functional takes the same structure, which r²SCAN+rVV10 in our DFT code relaxed, mostly from a learned potential's proposal. Each element's binding energies are tied to one measured line, so the functionals' agreement on their size shows little, and it's their changes between members that test them. The runs have a frozen core, and on our test molecules r²SCAN's 2p shifts of Al, Si, P and S were on average 6 to 7% larger than all-electron PySCF's, by up to 0.6 eV, and some metals' were off by as large a share or more. A small shift whose initial- and final-state parts nearly cancel can be off by a larger one. A member with unlike atoms of an element gives the sort that its note names. Unless the quantity names an element, that atom can be of another element from one member to the next, as the one that binds comes first. Outside metals each face has its own zero, its vacuum level, so a change of binding energy between faces includes that of their potentials, and spectra wouldn't show it as it stands. Members can differ in their site and coverage, and their own records have the known errors."], "members": [{"member": "SiI4", "note": "3d5/2 of surface Ru bonded to 6 Al and 4 Ru, and to I of the species; its sort is unchecked against measurements", "r²SCAN": -0.03, "RPBE": -0.03, "PBEsol": -0.01}, {"member": "TiI4", "note": "3d5/2 of surface Ru bonded to 6 Al and 4 Ru, and to Ti and I of the species; its own record has a doubt; its sort is unchecked against measurements", "r²SCAN": 0.33, "RPBE": 0.33, "PBEsol": 0.34}, {"member": "HfI4", "note": "3d5/2 of surface Ru bonded to 6 Al and 4 Ru, and to Hf and I of the species; its own record has a doubt; its sort is unchecked against measurements", "r²SCAN": 0.36, "RPBE": 0.35, "PBEsol": 0.35}], "agreement": {"margin": 0.1, "all methods": {"on_each_member's_sign": {"agree": 2, "disagree": 0, "too_close_to_tell": 1}, "on_each_pair's_order": {"agree": 2, "disagree": 0, "too_close_to_tell": 1}}, "RPBE against r²SCAN": {"on_each_member's_sign": {"agree": 2, "disagree": 0, "too_close_to_tell": 1}, "on_each_pair's_order": {"agree": 2, "disagree": 0, "too_close_to_tell": 1}, "mean_difference": -0.00333, "mean_absolute_difference_as_percent_of_the_mean_size": 1.4, "mean_absolute_difference_in_changes_between_members_as_percent_of_their_mean_size": 2.6}, "PBEsol against r²SCAN": {"on_each_member's_sign": {"agree": 2, "disagree": 0, "too_close_to_tell": 1}, "on_each_pair's_order": {"agree": 2, "disagree": 0, "too_close_to_tell": 1}, "mean_difference": 0.00667, "mean_absolute_difference_as_percent_of_the_mean_size": 5.6, "mean_absolute_difference_in_changes_between_members_as_percent_of_their_mean_size": 7.7}}}]}